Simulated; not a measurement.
{"series": "The ions of MCl4(OiPr), in the gas", "what_changes": "the central atom, M", "about": "These values are gathered from the members' own records, and the series may have further members that aren't given here. A pair of members is compared in the methods that have both. The methods disagree on it if two put it in opposite orders, each by more than any stated margin, and it's otherwise too close to tell if one is within that margin. Signs are counted likewise. A percentage is null where the mean size is within the margin. Agreement between methods doesn't show that they're right.", "quantities": [{"quantity": "the vertical ionisation energy, in eV", "methods_and_checks": ["Single points in PySCF, in a triple-zeta basis with diffuse functions (quadruple zeta for CCSD(T)), on ωB97X-D3(BJ) structures, with a shared spin–orbit shift and, unless the value is vertical, zero-point energy. A member may never have been made. The check that follows covers only the members that are marked as within it. On 24 measured vertical ionisation energies of transition metals' compounds (d⁰ and d¹⁰ halides and oxides, metallocenes and two carbonyls), ωB97M-V is off by a mean of 0.22 eV (2.3%), which passes the limit of 5% that was set beforehand, as do its trends."], "members": [{"member": "NbCl4(OiPr)", "ωB97M-V": 10.56, "PBE0-D3(BJ)": 10.25, "r²SCAN-D4": 9.98, "B2GP-PLYP-D3(BJ)": 10.41}, {"member": "TaCl4(OiPr)", "ωB97M-V": 10.79, "PBE0-D3(BJ)": 10.27, "r²SCAN-D4": 9.96, "B2GP-PLYP-D3(BJ)": 10.7}, {"member": "MoCl4(OiPr)", "note": "ωB97M-V lies 0.34 eV outside the other functionals' range for this value, so the main value is unsure. In smaller compounds of transition metals where it did so, CCSD(T) usually lay towards the others.", "ωB97M-V": 9.02, "PBE0-D3(BJ)": 8.67, "r²SCAN-D4": 8.28, "B2GP-PLYP-D3(BJ)": 8.31}], "agreement": {"margin": 0.05, "all methods": {"on_each_member's_sign": {"agree": 3, "disagree": 0}, "on_each_pair's_order": {"agree": 2, "disagree": 0, "too_close_to_tell": 1}}, "PBE0-D3(BJ) against ωB97M-V": {"on_each_member's_sign": {"agree": 3, "disagree": 0}, "on_each_pair's_order": {"agree": 2, "disagree": 0, "too_close_to_tell": 1}, "mean_difference": -0.393, "mean_absolute_difference_as_percent_of_the_mean_size": 3.9, "mean_absolute_difference_in_changes_between_members_as_percent_of_their_mean_size": 11.9}, "r²SCAN-D4 against ωB97M-V": {"on_each_member's_sign": {"agree": 3, "disagree": 0}, "on_each_pair's_order": {"agree": 2, "disagree": 0, "too_close_to_tell": 1}, "mean_difference": -0.717, "mean_absolute_difference_as_percent_of_the_mean_size": 7.1, "mean_absolute_difference_in_changes_between_members_as_percent_of_their_mean_size": 14.1}, "B2GP-PLYP-D3(BJ) against ωB97M-V": {"on_each_member's_sign": {"agree": 3, "disagree": 0}, "on_each_pair's_order": {"agree": 3, "disagree": 0}, "mean_difference": -0.317, "mean_absolute_difference_as_percent_of_the_mean_size": 3.1, "mean_absolute_difference_in_changes_between_members_as_percent_of_their_mean_size": 35.0}}}, {"quantity": "the adiabatic ionisation energy, in eV", "methods_and_checks": ["Single points in PySCF, in a triple-zeta basis with diffuse functions (quadruple zeta for CCSD(T)), on ωB97X-D3(BJ) structures, with a shared spin–orbit shift and, unless the value is vertical, zero-point energy. A member may never have been made. Each ion has the lowest form that any start reached. Other isomers weren't searched for, and may lie lower. The check that follows covers only the members that are marked as within it. On 23 measured adiabatic ionisation energies of transition metals' compounds (small oxides, carbonyls, Cp compounds and three monofluorides), ωB97M-V is off by a mean of 0.22 eV (2.9%), which passes the limit of 5% that was set beforehand, as do its trends."], "members": [{"member": "NbCl4(OiPr)", "note": "In ωB97M-V the form found of NbCl4(OiPr)⁺ lies 0.70 eV above NbCl4 and OiPr⁺ (rearranged), so it's at best metastable, and a loose complex of those would be lower.", "ωB97M-V": 9.52, "PBE0-D3(BJ)": 9.37, "r²SCAN-D4": 9.34, "B2GP-PLYP-D3(BJ)": 9.48}, {"member": "TaCl4(OiPr)", "ωB97M-V": 9.64, "PBE0-D3(BJ)": 9.46, "r²SCAN-D4": 9.41, "B2GP-PLYP-D3(BJ)": 9.57}, {"member": "MoCl4(OiPr)", "note": "In ωB97M-V the form found of MoCl4(OiPr)⁺ lies 0.84 eV above MoCl4 and OiPr⁺ (rearranged), so it's at best metastable, and a loose complex of those would be lower. ωB97M-V lies 0.32 eV outside the other functionals' range for this value, so the main value is unsure. In smaller compounds of transition metals where it did so, CCSD(T) usually lay towards the others.", "ωB97M-V": 8.72, "PBE0-D3(BJ)": 8.4, "r²SCAN-D4": 8.1, "B2GP-PLYP-D3(BJ)": 8.07}], "agreement": {"margin": 0.05, "all methods": {"on_each_member's_sign": {"agree": 3, "disagree": 0}, "on_each_pair's_order": {"agree": 3, "disagree": 0}}, "PBE0-D3(BJ) against ωB97M-V": {"on_each_member's_sign": {"agree": 3, "disagree": 0}, "on_each_pair's_order": {"agree": 3, "disagree": 0}, "mean_difference": -0.217, "mean_absolute_difference_as_percent_of_the_mean_size": 2.3, "mean_absolute_difference_in_changes_between_members_as_percent_of_their_mean_size": 18.5}, "r²SCAN-D4 against ωB97M-V": {"on_each_member's_sign": {"agree": 3, "disagree": 0}, "on_each_pair's_order": {"agree": 3, "disagree": 0}, "mean_difference": -0.343, "mean_absolute_difference_as_percent_of_the_mean_size": 3.7, "mean_absolute_difference_in_changes_between_members_as_percent_of_their_mean_size": 47.8}, "B2GP-PLYP-D3(BJ) against ωB97M-V": {"on_each_member's_sign": {"agree": 3, "disagree": 0}, "on_each_pair's_order": {"agree": 3, "disagree": 0}, "mean_difference": -0.253, "mean_absolute_difference_as_percent_of_the_mean_size": 2.7, "mean_absolute_difference_in_changes_between_members_as_percent_of_their_mean_size": 66.3}}}, {"quantity": "the adiabatic electron affinity, in eV", "methods_and_checks": ["Single points in PySCF, in a triple-zeta basis with diffuse functions (quadruple zeta for CCSD(T)), on ωB97X-D3(BJ) structures, with a shared spin–orbit shift and, unless the value is vertical, zero-point energy. A member may never have been made. Each ion has the lowest form that any start reached. Other isomers weren't searched for, and may lie lower. The check that follows covers only the members that are marked as within it. On 36 measured adiabatic electron affinities of transition metals' compounds (mostly oxides and carbonyls, with only two halides), ωB97M-V is off by a mean of 0.20 eV (9.8%), which passes the limit of 12% that was set beforehand, as do its trends."], "members": [{"member": "NbCl4(OiPr)", "ωB97M-V": 2.96, "PBE0-D3(BJ)": 2.69, "r²SCAN-D4": 2.48, "B2GP-PLYP-D3(BJ)": 2.58}, {"member": "TaCl4(OiPr)", "ωB97M-V": 2.23, "PBE0-D3(BJ)": 1.99, "r²SCAN-D4": 1.85, "B2GP-PLYP-D3(BJ)": 1.94}, {"member": "MoCl4(OiPr)", "ωB97M-V": 3.73, "PBE0-D3(BJ)": 3.48, "r²SCAN-D4": 3.3, "B2GP-PLYP-D3(BJ)": 3.36}], "agreement": {"margin": 0.05, "all methods": {"on_each_member's_sign": {"agree": 3, "disagree": 0}, "on_each_pair's_order": {"agree": 3, "disagree": 0}}, "PBE0-D3(BJ) against ωB97M-V": {"on_each_member's_sign": {"agree": 3, "disagree": 0}, "on_each_pair's_order": {"agree": 3, "disagree": 0}, "mean_difference": -0.253, "mean_absolute_difference_as_percent_of_the_mean_size": 8.5, "mean_absolute_difference_in_changes_between_members_as_percent_of_their_mean_size": 2.0}, "r²SCAN-D4 against ωB97M-V": {"on_each_member's_sign": {"agree": 3, "disagree": 0}, "on_each_pair's_order": {"agree": 3, "disagree": 0}, "mean_difference": -0.43, "mean_absolute_difference_as_percent_of_the_mean_size": 14.5, "mean_absolute_difference_in_changes_between_members_as_percent_of_their_mean_size": 6.7}, "B2GP-PLYP-D3(BJ) against ωB97M-V": {"on_each_member's_sign": {"agree": 3, "disagree": 0}, "on_each_pair's_order": {"agree": 3, "disagree": 0}, "mean_difference": -0.347, "mean_absolute_difference_as_percent_of_the_mean_size": 11.7, "mean_absolute_difference_in_changes_between_members_as_percent_of_their_mean_size": 6.0}}}, {"quantity": "the peak of the total cross section for ionisation by electrons, in Å²", "methods_and_checks": ["The binary-encounter-Bethe (BEB) model, on PySCF's Hartree–Fock orbitals with its threshold moved to DFT's ionisation energy, or on G₀W₀'s levels from ωB97X-D3(BJ). Both have core potentials beyond Ne. On 1 measured peak cross section of a transition metal's compound, BEB on Hartree–Fock's levels is off by 0.30 Å² (2.0%), but that is too few to judge."], "members": [{"member": "NbCl4(OiPr)", "BEB on Hartree–Fock's levels": 24.1, "BEB on G₀W₀'s levels": 28.2}, {"member": "TaCl4(OiPr)", "BEB on Hartree–Fock's levels": 24.0, "BEB on G₀W₀'s levels": 28.0}, {"member": "MoCl4(OiPr)", "BEB on Hartree–Fock's levels": 24.4, "BEB on G₀W₀'s levels": 28.8}], "agreement": {"BEB on G₀W₀'s levels against BEB on Hartree–Fock's levels": {"on_each_member's_sign": {"agree": 3, "disagree": 0}, "on_each_pair's_order": {"agree": 3, "disagree": 0}, "mean_difference": 4.17, "mean_absolute_difference_as_percent_of_the_mean_size": 17.2, "mean_absolute_difference_in_changes_between_members_as_percent_of_their_mean_size": 100.0}}}, {"quantity": "the mean static electronic polarisability, in Å³", "methods_and_checks": ["ωB97M-V without its VV10 term, in PySCF, with all electrons in x2c-TZVPPall and diffuse functions. The polarisability is the electronic part alone, from the dipole in small static fields. The check that follows covers only the members that are marked as within it. On 16 measured polarisabilities (of hydrides, halides, three metallocenes and OsO4), ωB97M-V is off by a mean of 0.31 Å³ (3.6%), which passes the limit of 6% that was set beforehand, as do its trends."], "members": [{"member": "NbCl4(OiPr)", "ωB97M-V": 22.1}, {"member": "TaCl4(OiPr)", "ωB97M-V": 21.4}, {"member": "MoCl4(OiPr)", "ωB97M-V": 22.2}]}]}